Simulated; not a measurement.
{"formula": "Cs2TlIBr2", "space_group": "I4/mmm", "property": "refractive index and optical absorption", "method": {"name": "r²SCAN with spin–orbit coupling, by independent particles, with the shift that would give HSE06's gap without the coupling, and without excitons, local fields or phonons", "program": "dft", "known_error": "In our tests it missed 15 measured gaps of compounds of Tl, Pb or Bi by 0.4 eV on average, mostly too low, and eight refractive indices were 4% too high."}, "notes": ["Each transition is smeared by 0.1 eV, which limits how well an onset is placed.", "In our tests on five halides of Tl or Pb, HSE06's gap with the coupling was 0.4 to 1.0 eV narrower than the measured one.", "The remaining notes are on the crystal's structure and ground state.", "Without spin–orbit coupling, the gap in r²SCAN+rVV10 of a halide of Tl or Pb is typically about 10% too narrow.", "With spin–orbit coupling a gap in r²SCAN+rVV10 is usually too narrow, so it needn't be nearer the real one than the gap without."], "values": {"refractive_index_at_long_wavelengths": 1.89, "electronic_permittivity": 3.57, "refractive_index_at_589_nm": 1.98, "refractive_index_at_589_nm_by_polarisation": {"across c": 2.03, "along c": 1.88}, "birefringence_at_long_wavelengths": 0.091, "birefringence_at_589_nm": 0.148, "abbe_number": 11, "onset_of_direct_absorption_at_1_per_μm_eV": 3.07, "onset_above_band_gap_eV": 0.0, "onset_of_direct_absorption_at_10_per_μm_eV": 3.64, "direct_absorption_at_589_nm_per_μm": 0, "efficiency_of_an_ideal_solar_cell_0.5_μm_thick_by_direct_absorption_percent": 3.8}, "structure": {"cell": {"a": 5.027, "c": 21.482}, "sites": [["Cs", "4e", 0, 0, 0.3283], ["Tl", "2a", 0, 0, 0], ["I", "2b", 0, 0, 0.5], ["Br", "4e", 0, 0, 0.1583]], "relaxed_in": "r²SCAN+rVV10", "starting_structure": "a calculated one, made by putting other elements into a structure from the Materials Project or the Crystallography Open Database and relaxing it with the learned potential PET-OMat"}, "ground_state": {"method": "r²SCAN+rVV10", "program": "dft", "energy_above_hull_meV_per_atom": 51, "magnetic_order": "none"}, "notes_on_the_results": {"notes": ["Every transition is moved up by 0.32 eV, which without the coupling would make the least direct gap 3.53 eV, as in HSE06. The coupling narrows r²SCAN's least direct gap by 0.46 eV, to 2.75 eV, which the shift makes 3.07 eV. It narrows r²SCAN's band gap by 0.46 eV, and the same change turns the 3.53 eV in HSE06 into 3.07 eV.", "Some polarisation reaches 1 per μm at 3.07 eV, and at 3.84 eV all of them do, a spread of 0.77 eV. By axis, it is first reached at 3.07 eV across c and 3.84 eV along c.", "Up to 10 eV, the mean ε₂, smoothed by 0.1 eV, has peaks of 3.4 at 4.1 eV, 2.8 at 5.1 eV, 3.2 at 6.0 eV and 3.7 at 8.7 eV.", "Sunlight (AM1.5G) offers 1.5 mA/cm² above the band gap of 3.07 eV, of which a film 500 nm thick on a mirror, with no reflection at its front, absorbs 1.5. With only the radiative loss of a perfect absorber with that gap, a film's efficiency would be 3.8%.", "Without the coupling, by the same functional and shift, absorption would reach 1 per μm at 3.53 eV, which is at its band gap of 3.53 eV; the spread between polarisations would be 0.96 eV; the index at 589 nm would be 1.93; the Abbe number would be 15.4; a film's efficiency would be 1.1%."]}, "run_times": {"this_property": ["r²SCAN single point, 2 runs (6 atoms): 6 s (75 k-points) and 9 s (144 k-points) on 4 vCPUs (Intel Xeon).", "r²SCAN single point with band energies, 3 runs (6 atoms, 75 k-points): from 9 s (bands at 24 k-points) to 14 s (bands at 50 k-points) on 4 vCPUs (Intel Xeon), summing to 33 s.", "HSE06 single point with band energies (6 atoms, 25 k-points, bands at 1 k-point): 11 s on 16 vCPUs (Intel Xeon).", "r²SCAN+SOC single point with band energies (6 atoms, 75 k-points, with a search for the band edges over many further k-points): 5 s on 16 vCPUs (AMD EPYC).", "r²SCAN+SOC single point with independent-particle optics (6 atoms, 75 k-points, 9,375-point k-mesh for the optics, 152 bands): 4.2 min on 16 vCPUs (AMD EPYC).", "r²SCAN single point with independent-particle optics (6 atoms, 75 k-points, 9,375-point k-mesh for the optics, 76 bands): 58 s on 16 vCPUs (Intel Xeon).", "r²SCAN single point with independent-particle optics (6 atoms, 64 k-points, 76 bands, k·p interpolation between the k-points): 24 s on 4 vCPUs (Intel Xeon).", "Together these used 91 vCPU-minutes."]}}